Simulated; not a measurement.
{"formula": "MnWO4", "space_group": "P2/c", "property": "relaxed structure and ground state", "method": {"name": "r²SCANh", "program": "dft", "in_general": "The crystal is relaxed with density functional theory in a plane-wave PAW code, using r²SCANh, a hybrid of r²SCAN with a tenth of exact exchange, with spin. DFT starts from a learned potential's guess (PET-MAD or PET-OMat) where that lies near the starting structure, and from the starting structure too where the guess goes far. A few collinear magnetic orders are tried wherever a moment survives, and the relaxation keeps the starting symmetry unless such an order lowers it. All this is at 0 K, for perfectly ordered crystals, without zero-point energy, spin–orbit coupling, a Hubbard U or long-range dispersion forces. Here r²SCAN relaxes each crystal first and searches its magnetic orders. r²SCANh then relaxes it again on a coarser k-mesh, and its energy is corrected to the usual mesh by the change that r²SCAN shows between the two. That leaves an error of about 2 meV per atom in an insulator, and up to 20 in a metal. Where both functionals give a crystal no moments and a gap of over 0.15 eV, and r²SCAN shows that the coarser mesh displaces its structure, that is corrected in the same way."}, "structure": {"cell": {"a": 4.796, "b": 5.75, "c": 4.974, "beta": 91.03}, "sites": [["Mn", "2e", 0, 0.1824, 0.25], ["W", "2f", 0.5, 0.6806, 0.25], ["O", "4g", 0.2482, 0.1261, 0.6043], ["O", "4g", 0.2888, 0.3966, 0.0575]], "relaxed_in": "r²SCANh", "starting_structure": "a measured one from the Crystallography Open Database", "before_relaxation": {"space_group": "P2/c", "cell": {"a": 4.828, "b": 5.761, "c": 4.997, "beta": 91.14}, "sites": [["Mn", "2e", 0, 0.1849, 0.25], ["W", "2f", 0.5, 0.68, 0.25], ["O", "4g", 0.25, 0.125, 0.608], ["O", "4g", 0.289, 0.398, 0.059]]}}, "values": {"volume_Å3_per_atom": 11.43, "density_g_per_cm3": 7.33, "formation_energy_eV_per_atom": -2.322, "band_gap_eV": 2.97, "least_direct_gap_eV": 3.06, "magnetic_order": "antiferromagnetic", "net_spin_moment_μB_per_formula_unit": 0.0, "largest_atomic_spin_moment_μB": 4.16}, "measured": ["Measured at an unlisted temperature: a = 4.828 Å, b = 5.761 Å, c = 4.997 Å and β = 91.14° (Zeitschrift für Kristallographie 207, 193, 1993; COD 9013908). The relaxed volume is 1.3% smaller. In the measured cell, the relaxed fractional coordinates put every atom within 0.03 Å of its measured place."], "notes_on_the_results": {"notes": ["Relaxed MnWO₄: space group P2/c, 12 atoms in the primitive cell, 11.43 Å³ per atom, 7.33 g/cm³", "Neighbours: Mn has 6 O (2 at 2.10, 2 at 2.13 and 2 at 2.26 Å) [MnO₆ octahedron, angles 77 to 108°]. W has 6 O (2 at 1.79, 2 at 1.90 and 2 at 2.14 Å) [WO₆ octahedron, uneven bonds, angles 74 to 103°]. O1 has 1 W at 1.79 Å and 2 Mn at 2.13 and 2.26 Å. O2 has 2 W at 1.90 and 2.14 Å and 1 Mn at 2.10 Å. The shortest W–W distance is 3.24 Å, Mn–Mn 3.25 Å and Mn–W 3.51 Å.", "Formation energy: −2.322 eV per atom, from antiferromagnetic δ-Mn (space group Im-3m, not its usual form), bcc W (space group Im-3m) and O₂ molecules.", "Magnetism: antiferromagnetic, with no net moment. Spins are parallel out to 4.42 Å, and opposed in all of the Mn–Mn pairs at 4.80 Å and in none at 4.97 Å. The spins form alternating (100) layers, 4.8 Å apart. The moments within atomic spheres, whose radii are about 0.4 of each atom's shortest bond and so grow with it, are Mn ±4.16 μB. r²SCAN searched the magnetic orders from 12 collinear starts, and its best with opposed spins was then relaxed in r²SCANh, as were parallel spins. In r²SCANh it lies 13.0 meV per Mn below them. In r²SCAN itself, the best order with opposed spins lies 22 meV per Mn below parallel spins.", "r²SCAN had relaxed the crystal to 11.40 Å³ per atom.", "Band gap (r²SCANh): 2.97 eV, indirect. The least direct gap is 3.06 eV. That is in the zone of the magnetic cell, which is twice as large as the crystal's primitive cell and folds its bands. On this structure r²SCAN's gap is 2.03 eV, and its least direct gap is 2.11 eV."]}, "run_times": {"this_calculation": ["r²SCAN single point, 17 runs (spin-polarised): from 13 s (12 atoms, 48 k-points, light settings) to 45 s (12 atoms, 48 k-points) on 4 vCPUs, summing to 6.8 min.", "r²SCAN single point, 9 runs (spin-polarised): from 6 s (24 atoms, 24 k-points, light settings) to 42 s (24 atoms, 150 k-points) on 16 vCPUs (Intel Xeon), summing to 3.6 min.", "r²SCAN relaxation, 2 runs (spin-polarised): 37 s (12 atoms, 72 k-points, 9 steps) and 2.3 min (24 atoms, 36 k-points, 5 steps) on 16 vCPUs (Intel Xeon).", "r²SCANh single point, 4 runs (spin-polarised): from 55 s (12 atoms, 48 k-points) to 5.8 min (24 atoms, 24 k-points) on 16 vCPUs (Intel Xeon), summing to 11 min.", "PBEsol+U single point, 2 runs (spin-polarised): 5 s (12 atoms, 3×3×3 k-mesh) and 23 s (24 atoms, 12 k-points) on 4 vCPUs (Intel Xeon).", "r²SCANh relaxation, 2 runs (spin-polarised, 6 steps): 4.2 min (12 atoms, 48 k-points) and 12 min (24 atoms, 24 k-points) on 16 vCPUs (Intel Xeon).", "r²SCAN single point with band energies, 4 runs (24 atoms, 144 k-points, spin-polarised): from 23 s (bands at 30 k-points) to 50 s (bands at 10 k-points) on 16 vCPUs, summing to 2.1 min.", "r²SCANh single point with band energies (24 atoms, 30 k-points, bands at 7 k-points, spin-polarised): 11 min on 16 vCPUs (Intel Xeon).", "Together these used 13 vCPU-hours."]}}